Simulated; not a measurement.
{"formula": "MgSiO3", "space_group": "R-3", "property": "the elastic constants, and the bulk, shear and Young's moduli", "method": {"name": "small strains, starting from the crystal as relaxed in rVV10", "program": "VASP 6.6.1", "run_in": "rVV10", "as_run": ["VASP strained the relaxed crystal, in rVV10."], "in_general": "The cell is strained slightly along each independent direction, its atoms are relaxed, and the elastic constants are read from the stresses, in the ground state's own method and magnetic order. The moduli are Hill's means for a dense polycrystal at 0 K. They say how a perfect crystal gives at first, and nothing of when it yields or breaks. Our DFT code, VASP or ABINIT gives the forces and stresses, and our own scripts fit the constants to them. Outside our DFT code they also relax the atoms, and they correct VASP's stress for its cutoff."}, "notes": ["VASP strained the relaxed crystal, in rVV10."], "values": {"bulk_modulus_in_GPa": 190, "shear_modulus_in_GPa": 117, "Young's_modulus_in_GPa": 290}, "structure": {"cell": {"a": 4.799, "c": 13.7}, "sites": [["Mg", "6c", 0, 0, 0.1395], ["Si", "6c", 0, 0, 0.3432], ["O", "18f", 0.0115, 0.3805, 0.926]], "relaxed_in": "rVV10", "starting_structure": "a calculated one from the Materials Project"}, "notes_on_the_results": {"notes": ["Elastic constants in GPa (atoms relaxed under strains of about 1%, x along a and y in the plane of a and b): C₁₁ = 413, C₁₂ = 137, C₁₃ = 72.2, C₃₃ = 338, C₄₄ = 92.7, C₁₄ = 17.0, C₁₅ = 25.7.", "A polycrystal, by Hill's mean: bulk modulus 190 GPa, shear modulus 117 GPa, Young's modulus 290 GPa, Poisson's ratio 0.24."]}, "run_times": {"this_calculation": ["The learned potential PET-OMat, finite-difference Hessian to precondition DFT's relaxation, 4 runs (10 atoms): 9 to 10 s each on 4 vCPUs (AMD EPYC), summing to 38 s.", "VASP, rVV10 relaxation in a fixed cell for the elastic constants, 4 runs (10 atoms, 6×6×6 k-mesh): from 2.6 min to 3.7 min (both of those: 3 steps) on 16 vCPUs, summing to 12 min.", "Together these used 3.4 vCPU-hours."]}}